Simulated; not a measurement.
{"formula": "Ag6AuSn", "space_group": "P-6m2", "property": "Bader charges", "method": {"name": "r²SCAN, with Bader's analysis of the density", "program": "our DFT code", "known_error": "In our tests on over 100 crystals, our DFT code's and VASP's mean charges of an element differed by 0.01 e in the median, and by about 0.3 e at most, in perchlorates, where our DFT code's match a calculation with all the electrons."}, "notes": ["A Bader charge is not an oxidation state: in a salt it's usually smaller, and in an alloy it also counts how the atoms share the space.", "Our own script averages the atoms' charges, and gives any maximum of the density on a bond between two like atoms of a non-metal or metalloid to those atoms.", "Electrons between the atoms, as in an electride, count as an atom's unless the density has a maximum there.", "The values leave out spin–orbit coupling."], "structure": {"cell": {"a": 5.877, "c": 4.821}, "sites": [["Ag", "3j", 0.5023, 0.4977, 0], ["Ag", "3k", 0.8329, 0.1671, 0.5], ["Au", "1a", 0, 0, 0], ["Sn", "1d", "1/3", "2/3", 0.5]], "relaxed_in": "r²SCAN", "starting_structure": "a calculated one from the Alexandria database"}, "values": {"mean_charges_e": {"Ag": 0.01, "Au": -0.38, "Sn": 0.3}, "mean_basin_volumes_Å3": {"Ag": 17.3, "Au": 20.6, "Sn": 19.9}}, "ground_state": {"method": "r²SCAN", "program": "our DFT code", "energy_above_hull_meV_per_atom": 20, "magnetic_order": "none"}, "run_times": {"this_property": ["Our DFT code, r²SCAN single point with Bader charges (8 atoms, 810 k-points): 39 s on 4 vCPUs (Intel Xeon)."]}}